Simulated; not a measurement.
{"film": "amorphous InGaZnO₄", "defect": "one F in place of an O", "series": "F atoms in place of O in amorphous InGaZnO₄, from site to site", "method": "Plane-wave PAW DFT in our DFT code, at the one k-point (¼, ¼, ¼) and at the film's own fixed lattice. r²SCAN found the structures, with the middle of a smooth cutoff at 330 eV in the searches and then at 540 eV. HSE06, DD-PBE0 and HISS are single points at those structures, at 510 eV. DD-PBE0 has 1/ε∞ = 0.276 of exact exchange, by the film's calculated ε∞, and HISS is a double range-separated hybrid. An even number of electrons was relaxed without spin, and then tested for a lower magnetic state in r²SCAN, but not in the hybrids. \"HSE06, relaxed\" is no single point, but has each structure converged again in HSE06. At each charge DFT relaxed starting structures about the site. Where a first round of those gave a form of the wanted sort, with an even number of electrons, a learned potential proposed more. The lowest form of that sort was taken, which needn't be the lowest in the cell. Where hops were searched, it then settled, step by step, into any lower minimum that it reaches with its charge kept, either over less than 0.2 eV or, if that minimum is no hop away, by a way no higher than its lowest hop. The film wasn't annealed about it. At +1 it's the ion F⁻ at the chosen O's site, or within 2.5 Å of it. At −1, r²SCAN searched for a form that traps two further electrons on metals, of which one lies within 4.2 Å of that site or of the ion. Where there is none, or the level (+1/−1) lies over the conduction edge, it's a shallow donor as far as this search shows, and any such trap is at most metastable. Its starts had the ion at or beside its site, so that form and level are for an ion that has had no time to diffuse away. Parting into a neutral vacancy and a distant ion is often lower, and is estimated apart, where both were calculated. That adds the vacancy's formation energy to that of the added ion that is its cell's lowest in r²SCAN, with no interaction or barrier. Charge 0 wasn't searched, since all three traps of one electron that we tested gave it to the band in a larger cell. A formation energy has the Fermi level at the same method's conduction edge, counts F from ½F₂ and O from ½O₂ at rest, and has Kumagai and Oba's correction for a charge's images. A level (q/q′) is the Fermi level at which those charges' lowest forms tie. Unless they say otherwise, levels are counted from the same method's conduction edge in the perfect cell, with its atoms at rest, so a positive one is in the band. The valence edge is that cell's highest filled level, and a level under it means that the holes would rather be in the band. Two charges' forms may lie at different places, and what is calculated from both then includes the energy of that move. The edges are from a 2×2×2 mesh through Γ. Electrons that spread over more than a quarter of the atoms are the band's, and give no value. Atoms' charges and spins, lengths and harmonic wavenumbers are r²SCAN's, the last with all but the defect's own atoms held. A free energy adds the ideal gases, those atoms' modes and an O₂'s spin states, less the chosen O's three modes for each O of the film that those atoms include or replace, and no other change in the film's vibrations or edges. To see whether the glass itself had relaxed, each of r²SCAN's forms was undone and relaxed, which can miss a gain. A form one hop away wasn't, and may include one. It's the end of a hop that was recorded, and others may end lower. In, Ga and Zn count as bonded to O, F or N within 2.65, 2.35 and 2.5 Å, and to Cl within 0.35 more. Two anions are bonded within 2.1 Å, or 2.3 with Cl. A metal's count of O leaves out an added O₂. Its bond to O is broken or made if it passes that length by 0.15 Å on both sides. Coordinates are in Å from the middle of the defect's anions, or from the O that has most of a lone hole, as are a form's distances to the chosen site and to other forms. The film's change leaves out any atom that is added or taken out, with its bonds.", "film's_making": "The film is modelled by 8 cubic, periodic and stoichiometric cells of 168 atoms, with no surface and no hydrogen of their own. A learned potential cooled each from a melt, at 10 K/ps from 1,900 to 700 K, at no pressure. r²SCAN relaxed the cells to zero pressure, though a cube keeps a shear stress of about 1 GPa, and aged them: it put a vacancy (neutral, and +2) or a proton at each O, or a hydride beside each metal atom, relaxed, undid that and relaxed again, and kept any form that was over 0.04 eV lower with no O–O or metal–metal bond. A wider search can still find lower ones. A sputtered or ALD film isn't made so, and its structure may differ.", "known_errors": "At 30 sites of ten such defects in three compositions, r²SCAN's search was repeated with up to twice the starts and other random shakes. Of their 55 forms, 51 kept their energy within 0.05 eV. The other four differed by 0.3 to 0.5 eV (20 to 35% of r²SCAN's mean gap), two each way, so a search can miss a lower form. The two that fell were among the five traps beside F or Cl, so the level (+1/−1) may well be too high, there by 0.15 eV. In cells four times as large, relaxed again in r²SCAN at the lower cutoff and with no new search, 55 formation energies moved by 0.13 eV, and 39 levels by 0.12 (root mean squares; both about 9% of that gap). Those of charged added O, of two holes and of two trapped electrons moved by up to 0.5. At the same structures, 16 r²SCAN levels differed in VASP by 0.04 eV, and 47 formation energies by 0.08 (root mean squares; 3 and 6% of that gap). From each method's conduction edge, 27 two-electron levels of added O, and of N, F or Cl in an O's place, lay on average 0.60 eV higher in r²SCAN than in the RPA with G₀W₀'s edge, and 0.42 higher in HSE06 (20 and 14% of G₀W₀'s gap). DD-PBE0's and HISS's differed from the RPA's by 2 and 4% of it (root mean squares).", "lab_check": "No energy or level of this defect in an amorphous film was compared with a measurement, so those and their trends with composition are unchecked. In crystals, the enthalpies of making ZnF₂ and GaF₃ from their metals' oxides and F₂, with O₂ given off, were compared with measured ones, at 298 K and with r²SCAN's harmonic modes. HSE06's were 2.5% off (0.05 eV for each F; a root mean square), within our bar of 0.2 eV, r²SCAN's and DD-PBE0's 3%, and HISS's 6%. In crystalline In₂O₃ and ZnO, r²SCAN's search found no form that traps further electrons. That agrees with measured films of In₂O₃ and (Mg,Zn)O, in which F is a shallow donor, though most of their F gives no carrier. HSE06's gap of amorphous InGaZnO₄ is 21% under measured ones, and DD-PBE0's and HISS's are 8 to 9% over.", "cell": {"atoms": "In24 Ga24 Zn24 O96", "side_Å": 12.85, "film's_density_g/cm³": 5.84}, "site": "cell 7, site 117 (InGaZn), an O that was chosen at random, apart from its cell's others", "that_O_in_the_perfect_film": {"its_metals_(and_how_many_O_each_has)": "Ga at 1.82 Å (4 O), Zn at 2.01 Å (4 O), In at 2.11 Å (5 O)", "Bader_charge_e": -1.3, "electron's_potential_energy_over_the_mean_at_O_eV": -0.24, "atoms_within_3.5_Å_of_it_xyz": "O 0.00 0.00 0.00; Ga -0.12 -0.08 1.82; Zn 1.79 -0.23 -0.87; In -0.86 1.76 -0.79; Zn -0.53 -2.51 -1.33; O 1.36 -2.13 -1.53; O 1.14 0.97 2.58; O -1.77 0.51 2.42; O -0.39 1.35 -2.73; O 0.25 -1.76 2.57; O 3.08 0.66 0.25; O -2.93 1.15 -0.45; O -1.66 -1.47 -2.50"}, "cell's_gap_eV": {"r²SCAN": 1.25, "HSE06": 2.35, "DD-PBE0": 3.3, "HISS": 3.25, "HSE06, relaxed": 2.42}, "calculated_static_permittivity_in_the_correction": 13.1, "charges": [{"charge": "+1", "starting_structures": "26", "it_is": "a fluoride ion", "its_anions": [{"atom": "F", "its_metals_(and_how_many_O_each_has)": "Ga at 1.85 Å (3 O), In at 2.33 Å (4 O), Zn at 2.44 Å (4 O)", "Bader_charge_e": -0.8}], "from_the_chosen_site_Å": 0.37, "film's_change": {"furthest_move": "Zn by 0.86 Å", "move_over_0.5_Å": "2 Zn and 5 O", "bonds_broken": "1 Ga–O and 3 Zn–O", "bonds_made": "1 In–O and 3 Zn–O"}, "atoms_within_3.5_Å_xyz": "F 0.00 0.00 0.00; Ga 0.09 0.00 1.85; In -0.82 1.87 -1.12; Zn 2.02 -0.04 -1.37; O 0.41 0.94 -2.46; O -1.56 0.58 2.34; O 1.51 -1.95 -1.57; O 1.30 1.23 2.31; Zn -0.32 -2.52 -1.49; O 0.59 -1.69 2.37; O -2.74 1.12 -0.59; O 3.23 0.76 -0.05; O -1.46 -1.43 -2.63; O -0.90 3.20 0.49", "its_own_atoms'_wavenumbers_cm⁻¹": [485, 224, 157], "formation_energy_eV": {"r²SCAN": -0.82, "HSE06": -0.7, "DD-PBE0": -0.33, "HISS": -0.49, "HSE06, relaxed": -0.66}, "of_which_the_images'_correction_in_r²SCAN_eV": 0.1, "to_add_for_a_free_energy_eV": {"against": "1 bar of F₂ and 0.2 bar of O₂"}}, {"charge": "−1", "starting_structures": "46, of which 27 shared their charge with a band, or had no bond to hold it", "it_is": "a fluoride ion, with two electrons trapped near it", "its_anions": [{"atom": "F", "its_metals_(and_how_many_O_each_has)": "Zn at 1.96 Å (3 O), Ga at 2.06 Å (5 O)", "Bader_charge_e": -0.81}], "trapped_electrons": {"of_the_highest_filled_level": "In with 3 O has 18% (and gains 0.66 e), Ga with 3 O has 16% (and gains 0.47 e)", "closest_of_those_metals": "In–Ga at 2.66 Å, against 3.28 in the perfect film"}, "from_the_chosen_site_Å": 2.07, "film's_change": {"furthest_move": "O by 0.84 Å", "move_over_0.5_Å": "1 O, 1 In and 1 Zn", "bonds_broken": "1 In–O and 1 Zn–O", "bonds_made": "1 Zn–O"}, "atoms_within_3.5_Å_xyz": "F 0.00 0.00 0.00; Zn 0.52 -0.49 -1.83; Ga 0.33 -1.47 1.41; Ga 0.76 1.81 1.41; O 1.10 0.16 2.32; O -0.93 -2.48 0.20; O -1.39 -0.95 2.25; O 1.91 -2.11 0.56; O -0.79 0.40 -2.88; O 2.43 -0.17 -1.88; In -2.74 -1.54 0.59; O -3.17 0.44 -0.03; In -2.50 1.15 -1.86; In 0.24 3.22 -0.78; O -0.88 2.41 2.16; O 0.43 -2.29 -2.56; Ga 2.89 -1.71 -0.91", "its_own_atoms'_wavenumbers_cm⁻¹": [382, 259, 194], "trapped_electrons'_Kohn–Sham_level_from_the_conduction_edge_eV": {"r²SCAN": -0.79, "HSE06": -1.49, "DD-PBE0": -2.36, "HISS": -2.1, "HSE06, relaxed": -1.49}, "formation_energy_eV": {"r²SCAN": 0.27, "HSE06": 0.09, "DD-PBE0": -0.31, "HISS": -0.13, "HSE06, relaxed": 0.07}, "of_which_the_images'_correction_in_r²SCAN_eV": 0.1, "to_add_for_a_free_energy_eV": {"against": "1 bar of F₂ and 0.2 bar of O₂"}}], "between_the_charges'_forms_in_r²SCAN_Å": {"+1 and −1": 1.9}, "levels_from_the_conduction_edge_eV": {"(+1/−1)": {"r²SCAN": 0.54, "HSE06": 0.4, "DD-PBE0": 0.01, "HISS": 0.18, "HSE06, relaxed": 0.37}}, "stablest_of_these_charges_at_the_conduction_edge,_before_any_hop": {"r²SCAN": "+1", "HSE06": "+1", "DD-PBE0": "+1", "HISS": "+1", "HSE06, relaxed": "+1"}, "those_methods_agree_on_it": true, "formation_energy_of_this_site's_bare_vacancy,_before_any_settling_elsewhere,_by_charge_eV": {"+2": {"r²SCAN": 3.88, "HSE06": 3.91, "DD-PBE0": 4.72, "HISS": 4.74, "HSE06, relaxed": 3.99}, "0": {"r²SCAN": 3.69, "HSE06": 3.46, "DD-PBE0": 3.5, "HISS": 3.77, "HSE06, relaxed": 3.46}}, "energy_of_filling_it_from_½F₂,_with_electrons_at_the_conduction_edge_eV": {"from charge 0 to +1": {"r²SCAN": -4.52, "HSE06": -4.16, "DD-PBE0": -3.84, "HISS": -4.26, "HSE06, relaxed": -4.12}, "from charge +2 to +1": {"r²SCAN": -4.71, "HSE06": -4.62, "DD-PBE0": -5.05, "HISS": -5.23, "HSE06, relaxed": -4.65}}, "if_it_parts_into_that_vacancy_and_a_distant_ion": {"added_ions_compared_in_this_cell": 4, "formation_energy_of_the_lowest_at_−1_eV": {"r²SCAN": -3.42, "HSE06": -3.5, "DD-PBE0": -3.97, "HISS": -4.26, "HSE06, relaxed": -3.51}, "its_sum_with_the_neutral_vacancy's_eV": {"r²SCAN": 0.27, "HSE06": -0.04, "DD-PBE0": -0.47, "HISS": -0.49, "HSE06, relaxed": -0.05}, "that_sum_over_the_searched_form_at_−1_eV": {"r²SCAN": 0.01, "HSE06": -0.13, "DD-PBE0": -0.16, "HISS": -0.36, "HSE06, relaxed": -0.12}, "level_(+1/−1)_with_that_sum,_from_the_conduction_edge_eV": {"r²SCAN": 0.55, "HSE06": 0.33, "DD-PBE0": -0.07, "HISS": 0.0, "HSE06, relaxed": 0.31}}, "notes": ["At charge +1, this is the form into which it settled while its hops were searched, 0.06 eV under the first search's lowest in r²SCAN. ", "At charge −1 the ion lies 2.1 Å from its site, so that form may be better seen as an added ion near a neutral vacancy.", "At charge +1, the film doesn't go back once the defect is undone, but in r²SCAN stays 0.09 eV over where it began.", "In r²SCAN, HSE06, DD-PBE0, HISS and relaxed HSE06 it's a shallow donor here, unless the ion can leave its site behind, and this form at −1 is at most metastable."], "note_on_the_runs": "A run of rough relaxations has up to four, with the time of all and the steps of the longest.", "run_times": ["rough r²SCAN relaxations of a search, in our DFT code, 37 runs (168 atoms): 117 to 2,959 s each on 4 vCPUs (AMD EPYC, AMD EPYC 9755, Intel Xeon).", "relaxations with a learned potential, and not DFT (168 atoms): 9 s on one shared H100.", "r²SCAN relaxation and single point, in our DFT code, 4 runs (168 atoms): 173 to 295 s each on 8 vCPUs (AMD EPYC, AMD EPYC 9755).", "single points in HSE06, DD-PBE0, HISS, with the search for lower states, in our DFT code, 3 runs (168 atoms): 39 to 51 s each on one H100.", "HSE06 relaxation and single point, in our DFT code, 3 runs (168 atoms): 24 to 27 s each on one H100.", "r²SCAN force constants by finite differences, in our DFT code, 4 runs (168 atoms): 224 to 495 s each on 8 vCPUs (AMD EPYC, AMD EPYC 9755, Intel Xeon).", "the molecule F₂ in each method, with its modes, in our DFT code (2 atoms): 120 s on 8 vCPUs (AMD EPYC).", "the molecule O₂ in each method, in our DFT code (2 atoms): 231 s on 8 vCPUs (AMD EPYC).", "rough r²SCAN relaxations of a search, in our DFT code (168 atoms): 43 s on 8 vCPUs (AMD EPYC).", "r²SCAN relaxation and single point, in our DFT code (168 atoms): 13 s on one H200.", "single points in HSE06, DD-PBE0, HISS, with the search for lower states, in our DFT code (168 atoms): 38 s on one H200.", "HSE06 relaxation and single point, in our DFT code (168 atoms): 26 s on one H200.", "single points in r²SCAN, HSE06, DD-PBE0, HISS, with the search for lower states, in our DFT code (168 atoms): 134 s on one H200.", "single points in HSE06, with the search for lower states, in our DFT code (168 atoms): 43 s on one H200."]}